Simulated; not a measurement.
{"compound": "Ru(cod)(C7H5F3)", "formula": "C15H17F3Ru", "g_per_mol": 355.4, "ligands_with_charges_guessed_from_their_bond_lengths": {"cod": "C1CC=CCCC=C1, bound by 4 C", "C7H5F3": "FC(F)(F)c1ccccc1, bound by 6 C"}, "crystal": "The start is a measured structure (at 100 K, Renfrew et al., 2009, doi:10.1021/om900345n; COD 4069666). As it's used here, it's in P2_12_12_1 and is made of molecules, with 4 C15H17F3Ru in a primitive cell.", "method": "Plane-wave PAW DFT in VASP 6.6.1, at 520 eV, without spin–orbit coupling. rev-vdW-DF2 relaxed the crystal, with its cell and in its starting symmetry unless a mode at Γ proved clearly unstable, and the free molecule. r²SCAN-D4, r²SCAN+rVV10 and, in all but the dearest crystals, PBE0-D4 are single points on those structures. The compound is taken to stay this crystal and to evaporate whole: melting, other crystal forms, the loss of a ligand and decomposition weren't calculated, so a value doesn't show that it can be sublimed. Each molecule is in a cube that keeps it over 9 Å from its images, with a dipole correction. The crystal's k-mesh is 2×2×2 for its energies, in a primitive cell of 8.2×11.0×14.2 Å, and repeats over at least 10.5 Å for its relaxation. PBE0's exact exchange is cut off at 7 Å in both phases. No larger or smaller molecule was tried in the vapour. Its vibrations weren't calculated, so it has no vapour pressure, and the crystal's stability is untested.", "known_errors": ["In a check against measurements, rev-vdW-DF2 met our marks for enthalpies and temperatures, but missed our mark for changes between like compounds. They're mostly halides, carbonyls, cyclopentadienyls and β-diketonates, with no amide or alkoxide. Some vibrations, single points and gases' shapes were redone after its first scores.", "On 69 measured crystals the enthalpy's mean error was 13% in rev-vdW-DF2, 13% in r²SCAN-D4, 19% in r²SCAN+rVV10 and 11% in PBE0-D4, with biases of +8%, +3%, +17% and +3%. Part of that is the measurements', as two of one compound differ by 13% on average, in the 39 that have several. In rev-vdW-DF2 the change between 92 like pairs was off by 14 kJ/mol (81% of its mean size), with the right sign in 40 of the 53 changes of 10 kJ/mol or more.", "On 29, the kelvins at which a measured pressure is reached were off by 8%, 12%, 8% and 12%, in that order of methods, and the pressures by a mean 1.0, 1.6, 1.0 and 1.7 powers of ten. For the 16 metal-organics, hypothetical packings included, log10 of the calculated pressure over the measured one averaged +1.2, +1.9, +0.1 and +2.4, and 9 M(acac)3's entropies of sublimation were 12 to 20% too high, which r²SCAN+rVV10's high enthalpies offset.", "Hypothetical packings were off by 24% in 25 enthalpies and 15% in 6 temperatures, in rev-vdW-DF2. The worst temperature, ZrBr4's, was off by -44%.", "A second DFT program, our DFT code, repeated 44 early crystals' static energies on the same structures. It differed by a mean 1.5% in r²SCAN+rVV10, but was always lower in rev-vdW-DF2: by 4 to 7% for compounds with carbon, and by up to 18% for halides.", "In small crystals, 680 eV (six tested) or finer grids (five) moved the static energies by 0.6% at most. Another 3 Å on the least vacuum and the mesh's least repeat (eleven) moved them by up to 0.3%, or 2% in SbI3. A larger cell for the vibrations moved six crystals' entropies by up to 1.6%, and their lowest optical modes by up to 7%, but in 39 whose first cell had forces of over 0.04 eV/Å it moved the entropy by up to 6%, and in 17 of those a low mode by 10 to 58%. ", "For a random 30 early molecules of over 35 atoms, a longer search of the gas's shapes, from another seed, gained at most 0.6 kJ/mol (0.3% of the static energy). "], "spin": {"net_unpaired_electrons": "0", "about": "No other spin of the crystal's own molecule was calculated."}, "sublimation": [{"change": "Ru(cod)(C7H5F3), crystal → Ru(cod)(C7H5F3), gas", "static_energy_kJ_per_mol": {"rev-vdW-DF2": 110.1, "r²SCAN-D4": 99.9, "r²SCAN+rVV10": 119.6, "PBE0-D4": 93.8, "range": "25.8 kJ/mol, 24% of their mean size"}, "enthalpy_at_298_K_kJ_per_mol_guessed_as_2RT_less": {"rev-vdW-DF2": 105.2, "r²SCAN-D4": 94.9, "r²SCAN+rVV10": 114.7, "PBE0-D4": 88.8, "range": "25.9 kJ/mol, 26% of their mean size"}}], "parts_of_the_first_static_energy_kJ_per_mol": {"parting_the_rigid_molecules_in_rev-vdW-DF2": 112.2, "their_relaxing_in_the_gas_in_rev-vdW-DF2": -2.1, "the_D4_term_of_r²SCAN-D4": 64.1, "the_D4_term_of_PBE0-D4": 103.0}, "in_rev-vdW-DF2": {"mean_bonds_Å": {"measured": {"Ru–C": 2.216}, "relaxed_crystal": {"Ru–C": 2.211}, "gas": {"Ru–C": 2.207}}, "crystal": {"density_g_per_cm3": 1.848, "short_contacts_between_molecules_Å": {"C···H": 2.5, "H···H": 2.13, "F···H": 2.57, "Ru···C": 4.27}, "space_group": "P2_12_12_1", "hall_symbol": "P 2ac 2ab", "cell_Å_and_degrees": [8.174, 11.006, 14.196, 90.0, 90.0, 90.0], "fractional_sites": "Ru 0.0867 0.4073 0.1731; F 0.9752 0.6960 0.0365; F 0.7328 0.6280 0.9958; F 0.9529 0.5361 0.9439; C 0.8884 0.5917 0.0216; C 0.3915 0.3039 0.2745; C 0.4364 0.5078 0.1294; C 0.3950 0.2388 0.1787; C 0.3725 0.4533 0.0369; C 0.2849 0.4169 0.2731; C 0.3030 0.5112 0.2046; C 0.2420 0.2661 0.1203; C 0.2344 0.3636 0.0533; C 0.8704 0.3473 0.2625; C 0.8451 0.3027 0.1701; C 0.8963 0.4748 0.2755; C 0.8580 0.3817 0.0919; C 0.8979 0.5565 0.1985; C 0.8864 0.5096 0.1054; H 0.3419 0.2419 0.3285; H 0.5170 0.3268 0.2983; H 0.5423 0.4560 0.1560; H 0.4812 0.6006 0.1164; H 0.5049 0.2654 0.1382; H 0.4058 0.1398 0.1894; H 0.4736 0.4102 0.9961; H 0.3246 0.5274 0.9922; H 0.2398 0.4439 0.3430; H 0.2684 0.6030 0.2268; H 0.1677 0.1859 0.1029; H 0.1569 0.3488 0.9910; H 0.8645 0.2872 0.3236; H 0.8246 0.2058 0.1577; H 0.9176 0.5095 0.3465; H 0.8487 0.3448 0.0207; H 0.9163 0.6536 0.2109"}, "gas": {"Ru(cod)(C7H5F3)": {"search": "The learned potential OrbMol-v2 relaxed 16 shaken starts, with any groups turned, and no other isomer tried. DFT relaxed the shape that it has in the crystal's start, and the potential's lowest. They ended within 0.3 kJ/mol. One ring was then turned halfway to its next atom and it was relaxed again, which gained under 0.3 kJ/mol, if anything.", "ligand_atoms_at_bonding_distance": "Ru has 10 C", "dipole_D": 2.96, "structure_Å": "Ru -0.050 0.239 -0.599; F 1.096 -0.226 3.017; F 2.691 -1.650 2.522; F 0.592 -2.224 2.243; C 1.464 -1.180 2.112; C -2.251 1.506 -2.334; C -2.484 1.642 0.769; C -2.903 0.189 -1.886; C -2.532 0.171 1.207; C -1.110 1.916 -1.420; C -1.196 1.956 0.008; C -1.904 -0.713 -1.163; C -1.769 -0.735 0.259; C 1.746 0.286 -1.974; C 1.437 -1.067 -1.738; C 1.940 1.169 -0.862; C 1.257 -1.524 -0.402; C 1.897 0.690 0.475; C 1.523 -0.653 0.710; H -1.834 1.374 -3.346; H -3.002 2.319 -2.415; H -3.355 1.897 0.143; H -2.550 2.295 1.654; H -3.769 0.381 -1.231; H -3.304 -0.344 -2.763; H -3.578 -0.180 1.327; H -2.063 0.078 2.201; H -0.411 2.626 -1.886; H -0.538 2.678 0.508; H -1.683 -1.656 -1.679; H -1.477 -1.693 0.708; H 1.822 0.668 -2.993; H 1.263 -1.750 -2.571; H 2.137 2.228 -1.041; H 0.932 -2.550 -0.215; H 2.079 1.366 1.312"}}}, "run_times": ["r²SCAN single point on a molecule, to choose its spin, in VASP (36 atoms): 61 s on 16 vCPUs (Intel Xeon).", "rev-vdW-DF2 relaxation of a crystal and its cell in VASP (144 atoms): 1,183 s on 16 vCPUs (AMD EPYC).", "single points on a crystal, up to r²SCAN+rVV10, in VASP (144 atoms): 566 s on 16 vCPUs (Intel Xeon).", "single points on a crystal, up to PBE0, in VASP (144 atoms): 5,571 s on 16 vCPUs (AMD EPYC).", "rev-vdW-DF2 single point on a molecule in its crystal's shape, in VASP (36 atoms): 97 s on 16 vCPUs (AMD EPYC).", "a search of a molecule's shapes, with the learned potential OrbMol-v2 (36 atoms): 70 s on 8 vCPUs (Intel Xeon).", "rev-vdW-DF2 relaxation of a molecule in VASP, 3 runs (36 atoms): 980 to 1,490 s each on 16 vCPUs (AMD EPYC).", "single points on a molecule, up to r²SCAN+rVV10, in VASP (36 atoms): 259 s on 16 vCPUs (AMD EPYC).", "single points on a molecule, up to PBE0, in VASP (36 atoms): 186 s on 16 vCPUs (AMD EPYC)."]}